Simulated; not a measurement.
{"formula": "IrSb3", "space_group": "Im-3", "property": "an insulator's optical gap, which is its quasiparticle gap less the exciton's binding", "method": {"name": "G₀W₀ with the Wannier–Mott model, starting from the crystal as relaxed in r²SCAN", "program": "dft", "as_run": ["Optical gap by G₀W₀, with the Wannier–Mott model in place of the Bethe–Salpeter equation, in the DFT code, from r²SCAN's states on its structure from r²SCAN. Spin–orbit coupling, phonons and the ions' screening are left out."], "by_quantity": ["optical gap: G₀W₀ and the Wannier–Mott model, for the lowest exciton, which may be dark or indirect; with the binding by the Wannier–Mott model"], "in_general": "The lowest singlet exciton's binding energy is taken off G₀W₀'s gap from r²SCAN. Spin–orbit coupling, phonons and the ions' screening are left out. The result missed 45 measured optical gaps above 3 eV by 0.4 eV on average, against HSE06's 0.8. It averaged 0.3 eV too low above 5 eV. Those tests extrapolated the basis, where this calculation takes the DFT code's correction for it, and their errors needn't hold where compact d or f levels form a band edge. The DFT code calculates the quasiparticle levels and solves the equation. Our own scripts extrapolate both in k-points, apply the DFT code's correction for the incomplete basis, subtract the binding from the gap, and use the Wannier–Mott formula for an exciton that is too wide.", "caveats": ["No parameter was fitted to measurement, but r²SCAN is G₀W₀'s usual start here because it came nearest to measured gaps in tests, which may have included this crystal."]}, "notes": ["Optical gap by G₀W₀, with the Wannier–Mott model in place of the Bethe–Salpeter equation, in the DFT code, from r²SCAN's states on its structure from r²SCAN. Spin–orbit coupling, phonons and the ions' screening are left out."], "caution": "Some of these results are doubtful; see the notes after them.", "structure": {"cell": {"a": 9.327}, "sites": [["Ir", "8c", 0.25, 0.25, 0.25], ["Sb", "24g", 0, 0.1534, 0.3397]], "relaxed_in": "r²SCAN", "starting_structure": "a measured one from the Crystallography Open Database"}, "values": {"optical_gap_by_G₀W₀_and_the_Wannier–Mott_model_in_eV": "0.51 (with the binding by the Wannier–Mott model)", "energy_of_the_lowest_direct_exciton_by_G₀W₀_and_the_Wannier–Mott_model_in_eV": 0.51, "excess_of_the_least_direct_gap_over_the_band_gap_by_G₀W₀_before_the_exciton_in_eV": 0, "binding_energy_of_the_exciton_that_the_optical_gap_counts_in_eV": "0.0 (by the Wannier–Mott model)", "band_gap_by_G₀W₀_before_the_exciton_in_eV": 0.51, "is_found_to_have_a_dark_or_weak_lowest_exciton_with_no_bright_line_within_0.4_eV_(counted_as_no_if_its_brightness_isn't_calculated)": false}, "notes_on_the_results": {"notes": ["Band gap by G₀W₀: 0.51 eV, direct, at Γ.", "The bands' curvature at r²SCAN's least direct gap suggests an exciton with a radius of 322 Å, too wide for the equation's k-meshes, so the equation wasn't tried. The Wannier–Mott model stands in, with r²SCAN's masses and an electronic permittivity of 19.76 by perturbation theory. It gives a binding energy of 0.00 eV. The exciton's brightness isn't calculated.", "Optical gap: 0.51 eV, with a numerical error of about 0.25 eV. That error's share from the basis isn't measured for this crystal, but is taken as 40% of G₀W₀'s correction for it, and at least 0.25 eV.", "The compact d levels of Ir converge very slowly with the basis in GW, so where they form a band edge, the gap rests on the DFT code's correction for that basis, and may be off by a few tenths of an eV. But its accuracy isn't established for Ir, where the error may be larger. Spin–orbit coupling changes r²SCAN's gap by under 0.02 eV, which isn't included."], "on_the_method": {"caveats": ["The bands' curvature at r²SCAN's least direct gap suggests an exciton with a radius of 322 Å, too wide for the equation's k-meshes, so the equation wasn't tried. The Wannier–Mott model stands in, with r²SCAN's masses and an electronic permittivity of 19.76 by perturbation theory. It gives a binding energy of 0.00 eV.", "The compact d levels of Ir converge very slowly with the basis in GW, so where they form a band edge, the gap rests on the DFT code's correction for that basis, and may be off by a few tenths of an eV. But its accuracy isn't established for Ir, where the error may be larger."], "uncertainty_of_the_calculation": {"optical gap": "0.25 eV"}}}, "run_times": {"this_calculation": ["G₀W₀@r²SCAN quasiparticle energies with their ground state, 2 runs (16 atoms, 1,045 bands, 100 eV screening cutoff): 26 s (16 k-points) and 27 s (32 k-points) on 16 vCPUs (AMD EPYC).", "G₀W₀@r²SCAN quasiparticle energies without the basis correction, with their ground state (16 atoms, 32 k-points, 1,045 bands, 100 eV screening cutoff): 81 s on 16 vCPUs (Intel Xeon).", "G₀W₀@r²SCAN quasiparticle energies with the basis correction, with their ground state (16 atoms, 32 k-points, 659 bands, 100 eV screening cutoff): 77 s on 16 vCPUs (Intel Xeon).", "r²SCAN single point with band energies (16 atoms, 5×5×5 k-mesh, bands at 53 k-points): 9 s on 16 vCPUs (AMD EPYC).", "r²SCAN single point with band energies (16 atoms, 32 k-points, bands at 7 k-points): 15 s on 4 vCPUs (AMD EPYC).", "r²SCAN DFPT permittivity and Born charges with their ground state (16 atoms, 6×6×6 k-mesh, 10×10×10 k-mesh for the field's response in a reduced basis): 4.6 min on 16 vCPUs (AMD EPYC).", "r²SCAN+SOC single point with band energies, 2 runs (16 atoms, 32 k-points): 20 s (with a search for the band edges over many further k-points) and 24 s (bands at 7 k-points) on 16 vCPUs.", "Together these used 2.4 vCPU-hours."]}}